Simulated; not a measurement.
{"formula": "Ba3Ir(CN)3", "space_group": "P6_3/m", "property": "point defect", "of": {"defect": "N vacancy"}, "method": {"name": "HSE06 supercell at one k-point, with the atoms held where r²SCAN left them after a search in PBEsol, and corrected for its size", "program": "VASP 6.6.1, with our DFT code for the band gap and the permittivities, and pydefect 0.10.1 for the correction", "known_error": "Seven anion vacancies' levels were 0.5 eV from measured ones on average."}, "notes": ["Charges from +3 to −1 were calculated, in a supercell of 60 atoms whose images lie 10.9 Å apart. There, at one mean-value k-point, away from Γ, VASP relaxed eight defect structures with PBEsol, and then, with r²SCAN, the best at each charge that the defect held. A relaxation stops, often at its first step in the second functional, once it is predicted to gain under 4 meV more in the first or 8 meV in the second, and that gain is counted. One that runs out of steps may have up to 50 meV left. The size correction (after Kumagai and Oba) uses a static permittivity of 11.6 to 14.3 by axis.", "VASP then ran HSE06 on four of the defect's structures and on the perfect cell, with the atoms held. Those are the states that were stable in r²SCAN or might become so, and the hybrid hasn't tested any other charge. The valence-band top is the perfect cell's highest level, moved by r²SCAN's step from its k-point to the true top, and the gap of 1.1 eV is HSE06's by our DFT code. These values leave out spin–orbit coupling, which hardly changes the ground state's gap."], "caution": "Some of these results are doubtful; see the notes after them.", "values": {"host_band_gap_eV": 1.14, "stable_charges": [1, 0, -1], "transition_levels": [{"charges": "+1/0", "above_valence_band_eV": 0.68, "below_conduction_band_eV": 0.46}, {"charges": "0/-1", "above_valence_band_eV": 0.94, "below_conduction_band_eV": 0.19}]}, "structure": {"cell": {"a": 9.267, "c": 5.793}, "sites": [["Ba", "6h", 0.3757, 0.0715, 0.25], ["Ir", "2c", "1/3", "2/3", 0.25], ["C", "6h", 0.1477, 0.6994, 0.25], ["N", "6h", 0.0303, 0.7262, 0.25]], "relaxed_in": "r²SCAN", "starting_structure": "a calculated one from the Materials Project"}, "ground_state": {"method": "r²SCAN", "program": "our DFT code", "energy_above_hull_meV_per_atom": 0, "magnetic_order": "none"}, "notes_on_the_results": {"notes": ["As the Fermi level rises through the gap, the defect's charge goes from +1 to 0, then −1. (+1/0) lies 0.68 eV above the valence-band top and 0.46 eV below the conduction-band bottom. (0/−1) lies 0.94 eV above the valence-band top and 0.19 eV below the conduction-band bottom.", "Counting from the valence-band top, the study from r²SCAN's energies, in the same gap, has (+1/0) at 0.47 eV; (0/−1) unsettled at 0.96 eV. That study's energy at a charge of 0 isn't plain r²SCAN's, whose self-interaction tends to spread a carrier. The trapped electron's energy is taken from its orbital, as calculated in the same structure without that carrier. Not all of that study's levels are settled.", "At a charge of +1, its nearest C (at first 1.23 Å away) moves about 0.15 Å inwards. At a charge of 0, with one unpaired electron and 48% of the atoms' spin on one C and one Ir, its nearest C (at first 1.23 Å away) moves about 0.15 Å inwards. At a charge of −1, its nearest C (at first 1.23 Å away) moves about 0.15 Å inwards.", "At a charge of +1, HSE06 leaves a force of 0.9 eV/Å, net of any in the perfect cell, on an atom, so that state might gain up to some tenths of an eV by relaxing. With self-interaction taken out, the study in r²SCAN traps an electron 0.67 eV from the conduction-band bottom, at a charge of 0. Methods can differ by half an eV or more on such a carrier, even on one structure.", "The remaining notes are on the crystal's structure and ground state.", "At its size, the gap in r²SCAN is typically 20 to 40% too narrow, by our tests, and can be under half the real one."]}, "run_times": {"this_property": ["Our DFT code, r²SCAN single point (20 atoms, 36 k-points): 18 s on 4 vCPUs (AMD EPYC).", "Our DFT code, HSE06 single point with band energies (20 atoms, 45 k-points, bands at 2 k-points): 2.6 min on 16 vCPUs (AMD EPYC).", "Our DFT code, HSE06 single point (20 atoms, 45 k-points): 1.8 min on 16 vCPUs (AMD EPYC).", "Our DFT code, r²SCAN single point with band energies (20 atoms, 80 k-points, bands at 4 k-points): 19 s on 4 vCPUs (AMD EPYC).", "Our DFT code, r²SCAN DFPT Γ-point phonons, permittivity and Born charges with their ground state (20 atoms, 96 k-points, further k-points of its own for the field's response): 99 s on 16 vCPUs (AMD EPYC).", "pydefect, finite-size charge corrections, 22 runs: 2 to 4 s each on 4 vCPUs, summing to 61 s.", "Its runs, timed or not, include those on the perfect crystal, and the semilocal search for the defect's structures."]}}